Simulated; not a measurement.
{"formula": "Zn2SeS", "space_group": "P3m1", "property": "vacancy", "of": {"defect": "S vacancy", "charge": 0}, "method": {"name": "r²SCAN supercell, relaxed in a fixed cell", "program": "dft", "known_error": "In 25 pure metals the vacancy's energy was 0.3 eV from the measured one on average and up to 1.1 eV off, and five vacancies other than O's in compounds with a gap were 0.2 to 1.1 eV too low; no alloy or metallic compound was checked, and of magnetic compounds only two oxides, whose O vacancies were 0.3 and 0.9 eV too high."}, "notes": ["It is in a supercell of 72 atoms that repeats every 11.7 Å.", "In the compound the chemical potential of S is at most its element's, and wherever it is lower, the vacancy costs less by as much.", "Only the neutral defect was calculated, though in a crystal with a gap a charged one may cost less.", "The remaining notes are on the crystal's structure and ground state.", "The gap in r²SCAN is typically 20 to 30% too narrow, by our tests."], "caution": "The crystal's structure or ground state is in some doubt; see the notes after the results.", "values": {"formation_energy_with_its_atom_put_in_its_element_eV": 4.06, "the_same_with_no_atom_moved_eV": 4.61, "element_as": "orthorhombic S₈ (space group Fddd)", "change_of_net_moment_muB": 0.0}, "structure": {"cell": {"a": 3.903, "c": 6.411}, "sites": [["Zn", "1a", 0, 0, 0], ["Zn", "1b", "1/3", "2/3", 0.4775], ["Se", "1a", 0, 0, 0.6166], ["S", "1b", "1/3", "2/3", 0.1136]], "relaxed_in": "r²SCAN", "starting_structure": "a calculated one from the Open Quantum Materials Database"}, "ground_state": {"method": "r²SCAN", "program": "dft", "energy_above_hull_meV_per_atom": 16, "magnetic_order": "none"}, "notes_on_the_results": {"notes": ["Relaxing moves the nearest atoms: 4 Zn by between 0.65 Å inwards and 0.58 Å outwards. The distances that shorten by 0.4 Å or more, to under 3.6 Å, are 2 Zn–Zn from 3.80 to 2.82 Å and 1 Zn–Zn from 3.90 to 3.24 Å.", "The crystal's gap in r²SCAN is 2.08 eV, and the vacancy leaves no level deep in it, and no free electrons or holes. Its filled levels lie in the valence band or near it, so any electrons that it frees lie that low, which doesn't rule out a deep donor.", "A learned potential (PET-OMat) gave DFT its first guess. It also pushed the atoms around this vacancy to look for other minima, and the lowest that it reached in that way led DFT to the form that counts. Such a search can miss a still lower one. Also relaxed: the same site from its first guess, 0.13 eV higher (its largest move is Zn's 0.76 Å and its shortest new contact is Zn–Zn at 3.13 Å).", "The remaining notes are on the crystal's structure and ground state.", "Another structure of this formula, one from the Materials Project in space group P-4m2, lies 6 meV per atom below the crystal."]}, "run_times": {"this_property": ["The learned potential PET-OMat, relaxations of a supercell with a vacancy (71 atoms, 1 defect position): 54 s on 16 vCPUs (AMD EPYC).", "r²SCAN relaxation in a fixed cell, 4 runs (9 k-points): from 36 s (71 atoms, 4 steps) to 95 s (72 atoms, 5 steps) on 16 vCPUs (AMD EPYC), summing to 4.0 min.", "r²SCAN single point, 9 runs (71 atoms): from 25 s (9 k-points) to 69 s (9 k-points, spin-polarised) on 16 vCPUs (AMD EPYC), summing to 7.3 min.", "r²SCAN single point, 2 runs (4 atoms): 13 s (162 k-points) and 16 s (324 k-points) on 4 vCPUs (AMD EPYC).", "Together these used 3.3 vCPU-hours.", "Its runs, timed or not, include those on the perfect crystal, but not any shared ones behind its element's energy."]}}